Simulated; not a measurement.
{"material": "amorphous SiO₂/largely crystalline HfO₂ with an oxide layer of Ba, at 3.6×10¹⁴ cations/cm²", "family": "thinner and thicker dipole layers between amorphous silica and largely crystalline hafnia", "design": {"dopant": "Ba", "codopant": null, "share": 50, "cations": 4}, "added_cations_1e14_per_cm2": {"Ba": 3.63}, "method": "Learned potentials made this structure. NEP89 quenched the two films, and PET-MAD relaxed them, and then, with every mass set to 25 u, melted the middle of the stack at 5000 K, held it at 3200 K for 4.5 ps, cooled it to 1400 K in 9 ps and then to 100 K, and relaxed it. r²SCAN at 500 eV (PAW, Γ point, dipole correction) then relaxed it for up to 12 steps, towards 0.12 eV/Å. Atoms tagged 0 stayed where the potentials put them, and those tagged 2 moved as one body. The undoped stacks' and crystalline oxides' values were calculated beforehand in the DFT code, with the same PAW files. A threshold shift is the vacuum step of a blank, which is the same stack with a layer of HfO₂, less this stack's. The blank's layer has as many cations as this one. What HSE06 adds to the blank is taken from a blank with eight. No cell was tested for whether bonds still join the silica to the hafnia.", "check_against_measurements": "At this dose the method failed its check. With La, Al and Y, mean shifts from the blank were 0.165 V off, where predicting no shift gives 0.166, though the three came out in the measured order. From the stack with no layer, which wasn't the check's zero, they were 0.05 V off. The measured values were interpolated or scaled from other doses, and the other elements and quantities are unchecked at this one. No measured shift was compared for Ba.", "limits": "There is no silicon channel, gate metal or fixed charge, and the layer was put at the interface by hand. The potentials have no explicit long-range electrostatics. PET-MAD's energies favour large dipoles more than r²SCAN's do, so it probably exaggerates differences between layers. The slab's free faces can set its gap. The melt's height is fixed by an assumed volume for each oxide, which the added thickness mostly repeats.", "note": "This is one small glass. Its step scatters from glass to glass by 0.6 to 1.2 V, depending on the layer, so only the mean of many is a prediction. A state's shares are as the DFT code divides it among the atoms, and another division would give other shares.", "zero_of_the_shifts": "The blank only adds HfO₂ to HfO₂, which should shift nothing, yet its vacuum step lies 0.21 ± 0.05 V from that of the stack with no layer, for an unknown cause. So the zero of these shifts is unsure by about that much, and those from the blank were mostly more negative than the measured ones.", "threshold_shift_of_all_cells_V": {"mean": -0.871, "standard_error": 0.087, "cells": 127, "mean_from_the_stack_with_no_layer": -0.658}, "r2SCAN": {"vacuum_step_hafnia_less_silica_eV": -0.94, "slab_gap_eV": 3.856, "highest_filled_state_shares": {"O": 0.95, "Si": 0.03, "Hf": 0.01, "Ba": 0.02}, "lowest_empty_state_shares": {"O": 0.48, "Si": 0.01, "Hf": 0.45, "Ba": 0.06}, "threshold_shift_V": -0.403, "largest_force_left_eV_per_angstrom": 0.108, "dopants": {"Ba": {"effective_coordination_number": 5.33, "oxygen_bond_angstrom": 2.72, "share_of_its_oxygens_on_Si": 0.62, "share_of_its_oxygens_on_Hf": 0.56}}, "Si_O_Si_bridges": 44, "oxygens_on_one_Si": 8, "O_O_bonds": 0}, "structure_from_the_learned_potentials": {"cell_angstrom": [10.5, 10.5, 28.0], "elements": "O O O O O Si Si O Si Si Si O Si Si O O O Si O Si Si O O Si Si Si O O O O O Si O O O O O O O O Si O O O Si O O O O O O O O Si O O O Si Si O Si Si Si O Si O Si O O O O O Hf O O O Hf O Hf O O O O O O O Hf O O O Hf Hf O O O O Hf O O O O O O Hf Hf O Hf O Hf O O Hf O O Hf Hf O O Hf O Hf O Hf O Hf O Hf O O Hf O Hf O O Hf O O O O O O O Hf Hf Ba Ba O Ba O O Ba O", "tags": "10101100000011110010110100110001001100111010000101011100101101001011011021122222121211221221222121211111111222211122211221121112221212122121121111111111", "positions_angstrom": [[2.056, 6.342, 12.974], [6.463, 9.793, 5.308], [7.784, 4.414, 12.189], [7.145, 3.904, 5.689], [5.418, 5.313, 12.447], [9.373, 0.739, 9.079], [5.062, 9.721, 6.146], [4.737, 3.018, 6.232], [2.286, 0.317, 6.226], [1.471, 7.931, 7.495], [6.609, 5.971, 8.581], [3.157, 4.156, 7.962], [1.12, 6.517, 11.694], [9.4, 4.568, 11.851], [1.247, 8.155, 9.052], [4.7, 6.514, 14.63], [5.326, 6.929, 8.207], [5.747, 4.28, 6.424], [0.856, 8.168, 11.498], [3.699, 2.698, 7.422], [0.887, 9.183, 10.22], [5.628, 3.4, 10.706], [3.79, 0.089, 5.59], [5.819, 6.542, 13.445], [8.681, 3.822, 6.257], [6.807, 9.943, 8.575], [9.981, 9.975, 9.921], [4.093, 9.259, 11.577], [4.597, 8.189, 6.036], [6.177, 4.528, 7.975], [0.676, 4.201, 8.601], [4.33, 2.57, 10.177], [8.748, 3.639, 7.877], [8.982, 10.395, 5.369], [10.063, 6.073, 12.098], [6.706, 5.79, 10.175], [1.889, 9.407, 6.938], [8.011, 6.479, 7.861], [9.846, 2.117, 9.776], [7.74, 0.697, 9.06], [2.134, 4.463, 9.305], [4.516, 2.015, 8.641], [7.121, 6.345, 14.418], [9.978, 0.842, 7.585], [9.97, 1.032, 5.969], [5.452, 10.163, 7.685], [8.366, 7.775, 5.546], [2.936, 3.457, 10.34], [2.732, 6.909, 7.243], [2.002, 10.336, 10.404], [0.962, 0.732, 5.362], [2.397, 0.308, 12.98], [4.089, 1.325, 11.153], [3.113, 0.102, 11.58], [9.45, 2.54, 5.61], [2.49, 1.681, 7.099], [6.083, 7.849, 12.457], [7.912, 9.303, 5.887], [5.734, 9.225, 11.594], [6.354, 9.257, 10.046], [9.066, 6.73, 6.601], [6.424, 4.672, 11.334], [4.341, 6.862, 6.897], [4.889, 5.607, 5.992], [6.496, 0.292, 14.129], [9.337, 5.275, 5.919], [9.766, 3.606, 9.113], [6.195, 10.48, 12.503], [0.046, 7.358, 6.931], [1.77, 5.731, 10.338], [9.255, 4.596, 10.228], [7.828, 9.237, 7.521], [9.672, 9.434, 21.152], [1.253, 3.977, 18.141], [5.638, 9.642, 14.969], [0.285, 0.684, 20.872], [7.003, 7.683, 22.243], [5.852, 2.434, 22.682], [4.412, 2.432, 21.162], [3.044, 9.425, 22.625], [9.544, 9.498, 18.957], [0.6, 5.934, 22.688], [10.336, 3.492, 12.521], [5.852, 5.937, 22.682], [6.804, 2.528, 18.457], [9.344, 2.497, 18.978], [7.004, 4.184, 22.248], [3.043, 5.928, 22.636], [4.373, 9.426, 19.007], [0.285, 4.182, 20.875], [9.669, 2.434, 21.155], [3.354, 7.611, 18.501], [3.007, 0.682, 20.677], [5.532, 4.182, 20.866], [3.044, 2.424, 22.641], [7.034, 9.446, 18.676], [9.671, 5.934, 21.151], [3.92, 2.41, 19.042], [0.6, 2.431, 22.692], [9.395, 4.323, 16.982], [6.618, 4.29, 16.595], [4.358, 0.666, 16.976], [9.918, 7.616, 17.109], [5.685, 2.4, 16.56], [0.207, 5.769, 17.57], [8.09, 0.068, 14.212], [0.319, 9.694, 17.22], [5.534, 7.68, 20.857], [4.415, 5.93, 21.162], [3.01, 7.67, 20.676], [8.291, 2.437, 22.62], [8.238, 7.809, 18.454], [9.499, 0.803, 16.96], [4.232, 5.824, 19.057], [1.752, 7.679, 22.261], [1.75, 4.179, 22.268], [8.26, 4.184, 20.663], [2.048, 9.121, 18.072], [6.153, 6.293, 16.277], [8.26, 0.688, 20.663], [7.001, 0.684, 22.245], [7.071, 6.104, 18.288], [3.143, 0.551, 18.538], [8.291, 9.434, 22.613], [3.216, 4.198, 18.384], [3.991, 3.658, 16.634], [8.1, 0.797, 18.489], [3.008, 4.171, 20.684], [0.601, 9.431, 22.689], [4.417, 9.43, 21.154], [9.523, 5.953, 19.089], [1.752, 0.68, 22.263], [1.398, 1.047, 17.77], [0.288, 7.684, 20.867], [7.898, 4.212, 18.419], [5.852, 9.434, 22.675], [8.292, 5.938, 22.615], [2.136, 6.305, 17.542], [8.262, 7.682, 20.66], [6.906, 0.699, 16.85], [7.271, 7.993, 16.577], [5.53, 0.684, 20.86], [0.145, 2.537, 17.141], [5.751, 9.549, 17.039], [2.951, 8.606, 14.332], [8.946, 8.192, 14.321], [4.69, 7.682, 17.005], [10.377, 1.226, 13.611], [0.612, 9.418, 15.331], [0.864, 2.833, 15.389], [2.704, 4.075, 14.015], [5.934, 1.777, 14.649]]}, "structure_after_r2SCAN": {"cell_angstrom": [10.5, 10.5, 28.0], "elements": "O O O O O Si Si O Si Si Si O Si Si O O O Si O Si Si O O Si Si Si O O O O O Si O O O O O O O O Si O O O Si O O O O O O O O Si O O O Si Si O Si Si Si O Si O Si O O O O O Hf O O O Hf O Hf O O O O O O O Hf O O O Hf Hf O O O O Hf O O O O O O Hf Hf O Hf O Hf O O Hf O O Hf Hf O O Hf O Hf O Hf O Hf O Hf O O Hf O Hf O O Hf O O O O O O O Hf Hf Ba Ba O Ba O O Ba O", "tags": "10101100000011110010110100110001001100111010000101011100101101001011011021122222121211221221222121211111111222211122211221121112221212122121121111111111", "positions_angstrom": [[2.078, 6.374, 12.919], [6.463, 9.793, 5.308], [7.849, 4.378, 12.141], [7.145, 3.904, 5.689], [5.446, 5.266, 12.342], [9.354, 0.76, 9.075], [5.062, 9.721, 6.146], [4.737, 3.018, 6.232], [2.286, 0.317, 6.226], [1.471, 7.931, 7.495], [6.609, 5.971, 8.581], [3.157, 4.156, 7.962], [1.138, 6.554, 11.653], [9.445, 4.621, 11.77], [1.243, 8.179, 9.043], [4.785, 6.502, 14.464], [5.326, 6.929, 8.207], [5.747, 4.28, 6.424], [0.864, 8.212, 11.475], [3.699, 2.698, 7.422], [0.882, 9.219, 10.195], [5.713, 3.348, 10.654], [3.79, 0.089, 5.59], [5.87, 6.541, 13.272], [8.681, 3.822, 6.257], [6.807, 9.943, 8.575], [9.963, 9.995, 9.918], [4.095, 9.258, 11.405], [4.597, 8.189, 6.036], [6.177, 4.528, 7.975], [0.676, 4.201, 8.601], [4.366, 2.59, 10.16], [8.748, 3.639, 7.877], [8.982, 10.395, 5.369], [10.063, 6.14, 12.034], [6.744, 5.78, 10.161], [1.889, 9.407, 6.938], [8.011, 6.479, 7.861], [9.821, 2.141, 9.777], [7.722, 0.71, 9.056], [2.141, 4.479, 9.3], [4.516, 2.015, 8.641], [7.222, 6.368, 14.159], [9.978, 0.842, 7.585], [9.97, 1.032, 5.969], [5.452, 10.163, 7.685], [8.366, 7.775, 5.546], [3.003, 3.528, 10.349], [2.732, 6.909, 7.243], [1.983, 10.39, 10.353], [0.962, 0.732, 5.362], [2.488, 0.291, 12.919], [4.09, 1.358, 11.125], [3.141, 0.106, 11.5], [9.45, 2.54, 5.61], [2.49, 1.681, 7.099], [6.068, 7.833, 12.282], [7.912, 9.303, 5.887], [5.73, 9.202, 11.448], [6.387, 9.151, 9.941], [9.066, 6.73, 6.601], [6.494, 4.623, 11.282], [4.341, 6.862, 6.897], [4.889, 5.607, 5.992], [6.637, 0.351, 13.807], [9.337, 5.275, 5.919], [9.763, 3.627, 9.107], [6.232, 10.514, 12.221], [0.046, 7.358, 6.931], [1.775, 5.772, 10.288], [9.239, 4.68, 10.155], [7.828, 9.237, 7.521], [9.93, 9.549, 20.715], [1.475, 4.094, 17.708], [5.798, 9.707, 14.657], [0.543, 0.8, 20.436], [7.262, 7.799, 21.806], [6.11, 2.549, 22.245], [4.671, 2.547, 20.726], [3.302, 9.541, 22.188], [9.814, 9.593, 18.532], [0.858, 6.05, 22.251], [10.471, 3.576, 12.317], [6.111, 6.053, 22.245], [7.049, 2.591, 18.081], [9.585, 2.615, 18.557], [7.262, 4.3, 21.811], [3.301, 6.044, 22.199], [4.592, 9.549, 18.591], [0.544, 4.298, 20.439], [9.927, 2.55, 20.718], [3.552, 7.724, 18.096], [3.265, 0.798, 20.24], [5.791, 4.297, 20.43], [3.302, 2.54, 22.204], [7.297, 9.55, 18.306], [9.929, 6.05, 20.714], [4.173, 2.532, 18.599], [0.858, 2.547, 22.255], [9.611, 4.413, 16.538], [6.826, 4.361, 16.28], [4.585, 0.785, 16.575], [10.134, 7.718, 16.668], [5.889, 2.481, 16.201], [0.423, 5.866, 17.084], [8.223, 0.1, 13.812], [0.531, 9.815, 16.797], [5.792, 7.796, 20.42], [4.673, 6.046, 20.725], [3.268, 7.785, 20.24], [8.549, 2.553, 22.183], [8.497, 7.904, 18.043], [9.715, 0.922, 16.522], [4.482, 5.934, 18.606], [2.01, 7.795, 21.825], [2.009, 4.294, 21.831], [8.518, 4.299, 20.226], [2.351, 9.241, 17.453], [6.328, 6.36, 16.031], [8.518, 0.804, 20.226], [7.259, 0.8, 21.809], [7.335, 6.188, 17.953], [3.365, 0.677, 18.109], [8.549, 9.55, 22.176], [3.431, 4.318, 17.957], [4.196, 3.761, 16.215], [8.341, 0.897, 18.069], [3.266, 4.287, 20.247], [0.859, 9.547, 22.252], [4.675, 9.546, 20.717], [9.819, 6.065, 18.648], [2.011, 0.795, 21.827], [1.599, 1.142, 17.392], [0.546, 7.8, 20.431], [8.144, 4.28, 18.015], [6.111, 9.549, 22.239], [8.55, 6.053, 22.178], [2.35, 6.412, 17.135], [8.52, 7.797, 20.224], [7.13, 0.782, 16.452], [7.466, 8.07, 16.232], [5.789, 0.799, 20.424], [0.379, 2.641, 16.733], [5.973, 9.645, 16.709], [3.077, 8.618, 14.236], [9.088, 8.214, 13.961], [4.912, 7.804, 16.663], [10.501, 1.252, 13.318], [0.704, 9.516, 14.915], [1.118, 2.873, 14.999], [2.983, 4.03, 13.664], [6.106, 1.853, 14.292]]}, "run_times": ["melt and quench of 2 cells with the learned potential PET-MAD, 64 runs (152 atoms): 2,449 to 5,325 s each on 4 vCPUs (AMD EPYC, Intel Xeon).", "r²SCAN relaxation, 127 runs (152 atoms): 85 to 1,193 s each on 16 vCPUs (AMD EPYC, Intel Xeon).", "HSE06 single point, 4 runs (152 atoms): 328 to 542 s each on 16 vCPUs (AMD EPYC)."]}